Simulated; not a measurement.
{"formula": "NiRhO4", "space_group": "P2/m", "property": "Bader charges", "method": {"name": "r²SCAN+U (U = 2.4 eV on Ni), with Bader's analysis of the density", "program": "our DFT code", "known_error": "In our tests on over 100 crystals, our DFT code's and VASP's mean charges of an element differed by 0.01 e in the median, and by about 0.3 e at most, in perchlorates, where our DFT code's match a calculation with all the electrons."}, "notes": ["A Bader charge is not an oxidation state: in a salt it's usually smaller, and in an alloy it also counts how the atoms share the space.", "Our own script averages the atoms' charges, and gives any maximum of the density on a bond between two like atoms of a non-metal or metalloid to those atoms.", "Electrons between the atoms, as in an electride, count as an atom's unless the density has a maximum there.", "The remaining notes are on the crystal's structure and ground state.", "r²SCAN+U can choose the wrong magnetic order, or give one to a crystal that really has none."], "caution": "The crystal's structure or ground state is in some doubt; see the notes after the results.", "values": {"mean_charges_e": {"Ni": 1.52, "Rh": 1.85, "O": -0.84}, "mean_basin_volumes_Å3": {"Ni": 7.4, "Rh": 10.1, "O": 10.3}}, "structure": {"cell": {"a": 4.331, "b": 3.024, "c": 4.473, "beta": 90.46}, "sites": [["Ni", "1a", 0, 0, 0], ["Rh", "1h", 0.5, 0.5, 0.5], ["O", "2m", 0.2788, 0, 0.6755], ["O", "2n", 0.2169, 0.5, 0.176]], "relaxed_in": "r²SCAN+U (U = 2.4 eV on Ni)", "starting_structure": "a calculated one from the Open Quantum Materials Database"}, "ground_state": {"method": "r²SCAN+U", "program": "our DFT code", "energy_above_hull_meV_per_atom": 91, "magnetic_order": "ferrimagnetic"}, "notes_on_the_results": {"notes": ["The remaining notes are on the crystal's structure and ground state.", "The crystal comes out as a metal with its U, which suits insulators: a U favours moments, and an order of charges or orbitals that would open a gap can be missed.", "The ground state leaves out spin–orbit coupling, which is strong on Rh, and can change or remove the moments, and with them the order and any gap."]}, "run_times": {"this_property": ["Our DFT code, r²SCAN+U single point with Bader charges (6 atoms, 1,408 k-points, spin-polarised): 55 s on 16 vCPUs (Intel Xeon)."]}}